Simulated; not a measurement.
{"formula": "MgZr3C", "space_group": "Cmcm", "property": "electric field gradients and quadrupole couplings", "method": {"name": "r²SCAN", "program": "dft", "known_error": "In our tests on 74 crystals, 83 quadrupole couplings of various elements lay typically 10% from the measured ones, and within 25% four times in five, though small ones can be far off."}, "notes": ["The gradients are for atoms at rest. Vzz is the tensor's principal value of largest size. A coupling is the size of eQVzz/h, for the isotope's tabulated quadrupole moment Q (Stone, IAEA, INDC(NDS)-0833, 2021). A site's number counts its element's sites in the structure's order."], "caution": "Some of these results are doubtful; see the notes after them.", "values": {"sites": {"Mg": {"Vzz_1e21_V_per_m2": 1.43, "asymmetry": 0.1, "Vzz_axis": "along a (towards a neighbouring Mg)", "isotope": "25Mg", "quadrupole_coupling_size_MHz": 6.89, "highest_NQR_line_MHz": 2.06}, "Zr1": {"Vzz_1e21_V_per_m2": 14.5, "asymmetry": 0.78, "isotope": "91Zr", "quadrupole_coupling_size_MHz": 61.8, "highest_NQR_line_MHz": 16.9}, "Zr2": {"Vzz_1e21_V_per_m2": 11.2, "asymmetry": 0.15, "isotope": "91Zr", "quadrupole_coupling_size_MHz": 47.5, "highest_NQR_line_MHz": 14.2}, "C": {"Vzz_1e21_V_per_m2": 0.44, "asymmetry": 0.33}}}, "structure": {"cell": {"a": 3.367, "b": 12.393, "c": 9.31}, "sites": [["Mg", "4c", 0, 0.2553, 0.25], ["Zr", "4c", 0, 0.9685, 0.25], ["Zr", "8f", 0, 0.379, 0.5358], ["C", "4a", 0, 0, 0]], "relaxed_in": "r²SCAN", "starting_structure": "a calculated one from the Alexandria database"}, "ground_state": {"method": "r²SCAN", "program": "dft", "energy_above_hull_meV_per_atom": 62, "magnetic_order": "none"}, "notes_on_the_results": {"notes": ["At Zr1, Zr2 and C, a coarser mesh of k-points may change the gradient by up to a quarter, or by 0.04 × 10²¹ V/m² where it is small."]}, "run_times": {"this_property": ["r²SCAN single point with electric field gradients, 2 runs (10 atoms): 19 s (1,080 k-points) and 26 s (2,240 k-points) on 16 vCPUs (Intel Xeon)."]}}